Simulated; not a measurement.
{"formula": "SrIn2O4", "space_group": "Pnma", "property": "relaxed structure and ground state", "method": {"name": "revPBE", "program": "dft", "in_general": "The crystal is relaxed with density functional theory in a plane-wave PAW code, using revPBE, a GGA functional, with spin. DFT starts from a learned potential's guess (PET-MAD or PET-OMat) where that lies near the starting structure, and from the starting structure too where the guess goes far. A few collinear magnetic orders are tried wherever a moment survives, and the relaxation keeps the starting symmetry unless such an order lowers it. All this is at 0 K, for perfectly ordered crystals, without zero-point energy, spin–orbit coupling, a Hubbard U or long-range dispersion forces."}, "values": {"volume_Å3_per_atom": 14.06, "density_g_per_cm3": 6.43, "formation_energy_eV_per_atom": -1.785, "band_gap_eV": 1.76, "least_direct_gap_eV": 1.82, "magnetic_order": "none"}, "structure": {"cell": {"a": 10.049, "b": 3.339, "c": 11.735}, "sites": [["Sr", "4c", 0.2438, 0.25, 0.1521], ["In", "4c", 0.0687, 0.25, 0.3886], ["In", "4c", 0.0814, 0.25, 0.8941], ["O", "4c", 0.0816, 0.25, 0.574], ["O", "4c", 0.2939, 0.25, 0.8327], ["O", "4c", 0.3795, 0.25, 0.5223], ["O", "4c", 0.4756, 0.25, 0.2829]], "relaxed_in": "revPBE", "starting_structure": "a measured one from the Crystallography Open Database", "before_relaxation": {"space_group": "Pnma", "cell": {"a": 9.809, "b": 3.265, "c": 11.449}, "sites": [["Sr", "4c", 0.2447, 0.25, 0.1528], ["In", "4c", 0.0708, 0.25, 0.3889], ["In", "4c", 0.0804, 0.25, 0.8936], ["O", "4c", 0.083, 0.25, 0.571], ["O", "4c", 0.296, 0.25, 0.827], ["O", "4c", 0.379, 0.25, 0.519], ["O", "4c", 0.477, 0.25, 0.278]]}}, "measured": ["Measured at an unlisted temperature: a = 9.809 Å, b = 3.265 Å and c = 11.449 Å (Zeitschrift für anorganische und allgemeine Chemie, 1973; COD 2002261). The relaxed volume is 7.4% larger. In the measured cell, the relaxed fractional coordinates put every atom within 0.07 Å of its measured place."], "notes_on_the_results": {"notes": ["Relaxed SrIn₂O₄: space group Pnma, 28 atoms in the primitive cell, 14.06 Å³ per atom, 6.43 g/cm³", "Neighbours: Sr has 8 O at 2.58 to 2.80 Å. In1 and In2 have 6 O at 2.18 to 2.29 Å [InO₆ octahedron, angles 81 to 105°]. O1, O2 and O3 have 3 In at 2.18 to 2.29 Å and 2 Sr at 2.58 to 2.72 Å. O4 has 3 In (2 at 2.20 and 1 at 2.22 Å) and 2 Sr at 2.79 and 2.80 Å. The shortest Sr–In distance is 3.29 Å, Sr–Sr 3.34 Å and In–In 3.34 Å.", "Formation energy: −1.785 eV per atom, from fcc Sr (space group Fm-3m, ferromagnetic in revPBE, unlike the real metal), tetragonal In (space group I4/mmm) and O₂ molecules.", "Magnetism: no moments survive from a start with parallel spins.", "Band gap (revPBE): 1.76 eV, indirect, from a point near k = (0, 0.21, 0.44) to Γ. The least direct gap is 1.82 eV, at Γ. Here k is in the reciprocal axes of the conventional cell."]}, "run_times": {"this_calculation": ["revPBE single point, 2 runs (28 atoms): 20 s (24 k-points, spin-polarised) and 28 s (108 k-points) on 4 vCPUs (AMD EPYC).", "revPBE relaxation (28 atoms, 24 k-points, 6 steps): 24 s on 4 vCPUs (AMD EPYC).", "revPBE single point with band energies, 2 runs (28 atoms, 24 k-points): 10 s (bands at 64 k-points) and 13 s (bands at 38 k-points) on 16 vCPUs.", "revPBE single point with band energies (28 atoms, 24 k-points, bands at 13 k-points): 11 s on 4 vCPUs (AMD EPYC).", "Together these used 12 vCPU-minutes."]}}